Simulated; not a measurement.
{"formula": "Zr3N4", "space_group": "Fd-3m", "property": "effective masses", "method": {"name": "r²SCAN without spin–orbit coupling or phonons, as the bare bands' conductivity masses, averaged over each edge's carriers at 300 K", "program": "The DFT code and BoltzTraP2 26.3.1", "known_error": "In our tests against HSE06 with spin–orbit coupling, r²SCAN's mean masses were 8% off for the electrons of 12 semiconductors and 13% off for the holes of nine, which were mostly too light."}, "notes": ["The distance to the next band is the least at one k-point, among the states within 0.1 eV of the edge."], "caution": "The crystal's structure or ground state is in some doubt; see the notes after the results.", "structure": {"origin_choice": 2, "cell": {"a": 9.138}, "sites": [["Zr", "8a", 0.125, 0.125, 0.125], ["Zr", "16d", 0.5, 0.5, 0.5], ["N", "32e", 0.2579, 0.2579, 0.2579]], "relaxed_in": "r²SCAN", "starting_structure": "a calculated one from the Materials Project"}, "values": {"electron_mass_mₑ": 0.34, "electron_density_of_states_mass_mₑ": 0.6, "effective_density_of_conduction_states_at_300_K_per_cm3": 1.2e+19, "conduction_bottom_at": "Γ", "distance_to_the_next_conduction_band_eV": 0.0, "hole_mass_mₑ": 0.71, "hole_density_of_states_mass_mₑ": 2.7, "effective_density_of_valence_states_at_300_K_per_cm3": 1.1e+20, "valence_top_at": "X", "distance_to_the_next_valence_band_eV": 0.0}, "ground_state": {"method": "r²SCAN", "program": "dft", "energy_above_hull_meV_per_atom": 43, "magnetic_order": "none"}, "notes_on_the_results": {"notes": ["Two bands meet at the conduction bottom.", "Two bands meet at the valence top.", "The remaining notes are on the crystal's structure and ground state.", "The crystal lies 43 meV per atom above another structure of this formula, one from the Materials Project in space group Pnma.", "At its size, the gap in r²SCAN is typically 20 to 40% too narrow, by our tests, and can be under half the real one."]}, "run_times": {"this_property": ["r²SCAN single point with band energies, 2 runs (14 atoms, 5×5×5 k-mesh): 11 s (bands at 1 k-point) and 13 s (bands at 20 k-points) on 4 vCPUs (AMD EPYC).", "r²SCAN single point with band energies, 5 runs (14 atoms, 5×5×5 k-mesh): from 8 s (bands at 320 k-points) to 11 s (bands at 177 k-points) on 16 vCPUs, summing to 48 s.", "BoltzTraP2, band interpolation and Boltzmann transport (14 atoms, 5 bands, 409 irreducible k-points): 13 s on 4 vCPUs (Intel Xeon).", "Together these used 15 vCPU-minutes."]}}